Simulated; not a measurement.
{"formula": "Tb6IrI10", "space_group": "P-1", "property": "Bader charges", "method": {"name": "r²SCAN+rVV10, with Bader's analysis of the density", "program": "our DFT code", "known_error": "In our tests on ten compounds of lanthanides with 4f in the core, our DFT code's charge on the lanthanide was 0.03 to 0.08 e higher than VASP's, and no other element's differed by more."}, "notes": ["Sites are numbered by element in the order of the structure's list, and are given only where an element's atoms differ by 0.05 e or more.", "A Bader charge is not an oxidation state: in a salt it's usually smaller, and in an alloy it also counts how the atoms share the space.", "Our own script averages the atoms' charges, and gives any maximum of the density on a bond between two like atoms of a non-metal or metalloid to those atoms.", "The values leave out spin–orbit coupling.", "The remaining notes are on the crystal's structure and ground state.", "Tb is calculated as trivalent, with its 4f electrons held in the core, so their moment and levels are left out. Its PAW file is pslibrary's, regenerated with an added f projector that was set by agreement with VASP.", "The ground state's values with spin–orbit coupling are our DFT code's without it, plus the changes that VASP finds in r²SCAN, since our DFT code can't add it with our PAW files that hold 4f electrons in the core.", "r²SCAN+rVV10 can choose the wrong magnetic order, or give one to a crystal that really has none."], "caution": "The crystal's structure or ground state is in some doubt; see the notes after the results.", "values": {"mean_charges_e": {"Tb": 1.66, "Ir": -2.99, "I": -0.69}, "charges_of_unlike_sites_e": {"Tb1": 1.69, "Tb2": 1.6, "Tb3": 1.68, "I1": -0.7, "I2": -0.69, "I3": -0.7, "I4": -0.66, "I5": -0.73}, "mean_basin_volumes_Å3": {"Tb": 18.6, "Ir": 37.6, "I": 47.4}}, "structure": {"cell": {"a": 7.619, "b": 9.602, "c": 9.537, "alpha": 107.6, "beta": 97.08, "gamma": 105.2}, "sites": [["Tb", "2i", 0.027, 0.7073, 0.9119], ["Tb", "2i", 0.1132, 0.0396, 0.7608], ["Tb", "2i", 0.3585, 0.1303, 0.1708], ["Ir", "1a", 0, 0, 0], ["I", "2i", 0.0894, 0.3721, 0.8139], ["I", "2i", 0.2075, 0.7329, 0.6412], ["I", "2i", 0.268, 0.0893, 0.4664], ["I", "2i", 0.366, 0.4635, 0.2782], ["I", "2i", 0.4529, 0.8125, 0.0947]], "relaxed_in": "r²SCAN+rVV10", "starting_structure": "a calculated one from the Materials Project"}, "ground_state": {"method": "r²SCAN+rVV10", "program": "our DFT code", "energy_above_hull_meV_per_atom": 0, "magnetic_order_without_4f_moments": "ferromagnetic", "kind_of_order_is_decided_in_this_method": false}, "notes_on_the_results": {"notes": ["The remaining notes are on the crystal's structure and ground state.", "The magnetic order is undecided, since no order with opposed spins was tried.", "The ground state's band edges weren't searched for again with spin–orbit coupling, so its gap with that may be too wide.", "In r²SCAN+rVV10, a gap as narrow as this crystal's is often half the real one, or less."]}, "run_times": {"this_property": ["Our DFT code, r²SCAN+rVV10 single point with Bader charges (17 atoms, 80 k-points, spin-polarised): 2.0 min on 16 vCPUs (AMD EPYC)."]}}